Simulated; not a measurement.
{"formula": "PdPtZn3Sn2", "space_group": "P6_3/mmc", "property": "optical response and colour of a metal", "method": {"name": "r²SCAN", "program": "dft", "known_error": "In our tests on 21 metals, its reflectance near 633 nm missed the measured one by 4 percentage points in the median, but by 19 to 28 in copper, TiN and AuAl₂, and in an earlier test by 38 in VN."}, "notes": ["The spectrum is that of independent particles, without local fields or spin–orbit coupling. The free electrons' damping isn't calculated, but taken as 0.1 eV. The transitions between bands are smeared by 0.1 eV, and their lifetimes, which would smooth peaks and dips, are left out.", "A reflectance is a flat surface's at normal incidence, and the colour is that of its mirror reflection in daylight. They and ε are means over polarisations. The film is free-standing and has that mean ε, and the sunlight is AM1.5G. The sphere is far smaller than the wavelength, and a value for a range is a mean over photon energy.", "The lowest plasmon is taken as the first energy at which ε₁ rises through zero with an ε₂ under 2, or under 5 if that zero is sharp. The strongest peak of energy loss can lie far higher. Over 8 eV ε₁ often grazes zero, so the plasmon can be many eV wide, and another zero could have counted. Its energy hasn't been tested against measurement.", "The remaining notes are on the crystal's structure and ground state.", "r²SCAN puts grey tin, the reference for Sn, about 0.1 eV per atom too far below white tin, the metal (against the real difference in Mehl et al., arXiv:2010.07168). So a metal's formation energy can be about 0.1 eV too high for each Sn atom, as our fit to measured intermetallics also finds, with a wide scatter. That changes its energy above the hull only where elemental Sn is a competing phase."], "structure": {"cell": {"a": 4.335, "c": 15.599}, "sites": [["Pd", "2a", 0, 0, 0], ["Pt", "2c", "1/3", "2/3", 0.25], ["Zn", "2d", "1/3", "2/3", 0.75], ["Zn", "4e", 0, 0, 0.1687], ["Sn", "4f", "1/3", "2/3", 0.0729]], "relaxed_in": "r²SCAN", "starting_structure": "a calculated one, made by putting other elements into a structure from the Materials Project or the Crystallography Open Database and relaxing it with the learned potential PET-OMat"}, "values": {"unscreened_plasma_energy_of_free_electrons_eV": 5.87, "least_unscreened_plasma_energy_over_polarisations_eV": 4.84, "polarisation_of_plasmon_and_onset": "across c", "lowest_plasmon_eV": 13.61, "interband_onset_eV": null, "reflectance_percent": {"450 nm": 59, "550 nm": 59, "633 nm": 62, "650 nm": 63}, "permittivity_at_633_nm": {"ε1": -8.8, "ε2": 18}, "interband_ε2": {"0.5 eV": 69, "0.75 eV": 36, "1 eV": 21, "1.25 eV": 21, "1.5 eV": 25, "2 eV": 18, "3 eV": 9.4, "5 eV": 7.8}, "plasmonic_quality_−ε1/ε2_at_633_nm": 0.47, "colour_CIELAB": {"L*": 82, "a*": 3, "b*": 0, "C*": 3}, "sunlight_absorbed_by_an_opaque_piece_percent": 33, "daylight_through_a_10_nm_film_percent": 25, "width_of_hyperbolic_range_eV": 0.0, "absorption_of_a_small_sphere_in_water_um2_per_um3": {"400 to 700 nm": 17, "700 to 1350 nm": 4.9}, "mean_interband_ε2_from_800_to_2500_nm": 30}, "ground_state": {"method": "r²SCAN", "program": "dft", "energy_above_hull_meV_per_atom": 9, "magnetic_order": "none"}, "notes_on_the_results": {"notes": ["The free electrons' plasma energy is 5.87 eV (6.3 across c and 4.8 along c). The plasmon is given for light polarised across c, where the crystal conducts best. With the transitions between bands, the lowest plasmon lies at 13.61 eV, where that polarisation's ε₁ rises through zero and ε₂, with the free electrons' part, is 1.0.", "For light polarised across c, the ε₂ of the transitions between bands is already over 1 at 0.3 eV, the lowest energy that is looked at, so no onset is given. A clear window, in which it stays under 1 just above the plasmon, is looked for only where the plasmon lies under 5 eV.", "At 633 nm, by axis, ε is −5.2 + 17i across c and −16 + 21i along c. Depending on the polarisation, it reflects 58% across c and 71% along c, a contrast of 14 points by the unrounded values.", "The absorption of a small sphere of it in water has no strong, clear peak between 0.5 and 5 eV, but rises to 66 μm² per μm³ by 5 eV. The sphere's plasmon needs ε₁ near −3.5 and a small ε₂.", "From 1.17 eV to 1.58 eV, ε₁ is negative for one polarisation and positive for another, and that is the widest of several such stretches. But to count as hyperbolic it has to be larger in size than ε₂ in both, and no such range is 0.05 eV wide. Within that stretch it comes nearest at 1.44 eV, where ε is −12 + 20i across c and 6.2 + 33i along c."]}, "run_times": {"this_property": ["r²SCAN single point with independent-particle optics (14 atoms, 300 k-points, 197 bands, k·p interpolation between the k-points): 2.1 min on 4 vCPUs (AMD EPYC)."]}}